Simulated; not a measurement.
{"series": "Adsorption of CH4 on α-Al₂O₃(0001), beyond DFT", "what_changes": "how the surface is ended", "about": "These values are gathered from the members' own records, and the series may have further members that aren't given here. A pair of members is compared in the methods that have both. The methods disagree on it if two put it in opposite orders, each by more than any stated margin, and it's otherwise too close to tell if one is within that margin. Signs are counted likewise. A percentage is null where the mean size is within the margin. Agreement between methods doesn't show that they're right.", "quantities": [{"quantity": "adsorption energy, in eV", "methods_and_checks": ["Plane-wave PAW DFT, with one adsorbate in a periodic slab's cell. A learned potential proposed the poses, r²SCAN+rVV10 relaxed the best, and the other functionals took its lowest structure, which they relaxed again on metals and left as it was elsewhere, so another form may be lower in them. Each value is for the lowest structure found in which the adsorbate stays whole, counted from the clean slab and the free adsorbate, and is negative for binding. A member that reacted in every start, or in effect in its lowest structure, is missing. Reactions weren't searched for and no barrier was calculated, so a member with no remark on a lower product may be only metastable too. Members can also differ in their cell, as each one's coverage shows, and unlike surfaces in their slab's thickness and in how fully they're ended. The methods beyond DFT are single points on r²SCAN+rVV10's structures. The RPA takes the whole slab and PBEsol's orbitals, and rSE adds renormalised single excitations. A CCSD(T)-corrected value is RPA+rSE's on the slab, or failing that r²SCAN+rVV10's, plus CCSD(T)'s difference from it on a capped cluster."], "members": [{"member": "bare α-Al₂O₃(0001)", "note": "0.7 per nm²; C partly bonded to the surface's Al at 2.38 Å; in RPA+rSE its class passed our check against measurements", "RPA+rSE": -0.3, "RPA": -0.22, "r²SCAN+rVV10": -0.38, "rev-vdW-DF2": -0.29, "RPBE-D3": -0.26, "HSE06-D3": -0.4, "ωB97M-V": -0.37}, {"member": "fluorinated α-Al₂O₃(0001), with 15.3 bridging F per nm²", "note": "0.7 per nm²; no bond to the surface; in r²SCAN+rVV10 its class is unchecked against measurements; in RPA+rSE its class is unchecked against measurements", "RPA+rSE": -0.09, "RPA": -0.07, "r²SCAN+rVV10": -0.11, "rev-vdW-DF2": -0.1, "RPBE-D3": -0.13, "HSE06-D3": -0.14, "ωB97M-V": -0.12}, {"member": "hydroxylated α-Al₂O₃(0001), with 15.3 bridging OH per nm²", "note": "0.7 per nm²; no bond to the surface; in r²SCAN+rVV10 its class is unchecked against measurements; in RPA+rSE its class is unchecked against measurements", "RPA+rSE": -0.14, "RPA": -0.1, "r²SCAN+rVV10": -0.17, "rev-vdW-DF2": -0.15, "RPBE-D3": -0.2, "HSE06-D3": -0.19, "ωB97M-V": -0.18}], "agreement": {"margin": 0.05, "all methods": {"on_each_member's_sign": {"agree": 3, "disagree": 0}, "on_each_pair's_order": {"agree": 2, "disagree": 0, "too_close_to_tell": 1}}, "RPA against RPA+rSE": {"on_each_member's_sign": {"agree": 3, "disagree": 0}, "on_each_pair's_order": {"agree": 2, "disagree": 0, "too_close_to_tell": 1}, "mean_difference": 0.0467, "mean_absolute_difference_as_percent_of_the_mean_size": 26.4, "mean_absolute_difference_in_changes_between_members_as_percent_of_their_mean_size": 28.6}, "r²SCAN+rVV10 against RPA+rSE": {"on_each_member's_sign": {"agree": 3, "disagree": 0}, "on_each_pair's_order": {"agree": 2, "disagree": 0, "too_close_to_tell": 1}, "mean_difference": -0.0433, "mean_absolute_difference_as_percent_of_the_mean_size": 24.5, "mean_absolute_difference_in_changes_between_members_as_percent_of_their_mean_size": 28.6}, "rev-vdW-DF2 against RPA+rSE": {"on_each_member's_sign": {"agree": 3, "disagree": 0}, "on_each_pair's_order": {"agree": 2, "disagree": 0, "too_close_to_tell": 1}, "mean_difference": -0.00333, "mean_absolute_difference_as_percent_of_the_mean_size": 5.7, "mean_absolute_difference_in_changes_between_members_as_percent_of_their_mean_size": 9.5}, "RPBE-D3 against RPA+rSE": {"on_each_member's_sign": {"agree": 3, "disagree": 0}, "on_each_pair's_order": {"agree": 2, "disagree": 0, "too_close_to_tell": 1}, "mean_difference": -0.02, "mean_absolute_difference_as_percent_of_the_mean_size": 26.4, "mean_absolute_difference_in_changes_between_members_as_percent_of_their_mean_size": 47.6}, "HSE06-D3 against RPA+rSE": {"on_each_member's_sign": {"agree": 3, "disagree": 0}, "on_each_pair's_order": {"agree": 2, "disagree": 0, "too_close_to_tell": 1}, "mean_difference": -0.0667, "mean_absolute_difference_as_percent_of_the_mean_size": 37.7, "mean_absolute_difference_in_changes_between_members_as_percent_of_their_mean_size": 23.8}, "ωB97M-V against RPA+rSE": {"on_each_member's_sign": {"agree": 3, "disagree": 0}, "on_each_pair's_order": {"agree": 2, "disagree": 0, "too_close_to_tell": 1}, "mean_difference": -0.0467, "mean_absolute_difference_as_percent_of_the_mean_size": 26.4, "mean_absolute_difference_in_changes_between_members_as_percent_of_their_mean_size": 19.0}}}]}